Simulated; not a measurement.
{"formula": "CaNb4O8", "space_group": "Cm", "property": "plasma frequency and Fermi velocity", "method": {"name": "r²SCAN", "program": "The DFT code and BoltzTraP2 26.3.1", "known_error": "In our tests on 28 metals, its plasma frequencies missed the measured ones by 13% in the median and were mostly too high, most of all in the magnets Fe and FeSn, at 1.7 and 2.6 times the measured."}, "notes": ["BoltzTraP2 interpolated the bands from 951 irreducible k-points. The sums over the Fermi surface are at 300 K, without spin–orbit coupling. The plasma frequency is Drude's, unscreened. All electrons are taken to have one mean free path λ, which isn't calculated. Correlations that make electrons heavier are left out."], "structure": {"cell": {"a": 9.67, "b": 10.314, "c": 9.663, "beta": 95.02}, "sites": [["Ca", "2a", 0, 0, 0], ["Ca", "2a", 0.2537, 0, 0.249], ["Ca", "2a", 0.5295, 0, 0.5254], ["Nb", "2a", 0.0277, 0, 0.5276], ["Nb", "2a", 0.2278, 0, 0.7263], ["Nb", "2a", 0.5312, 0, 0.0255], ["Nb", "2a", 0.7295, 0, 0.2258], ["Nb", "4b", 0.0138, 0.2168, 0.7413], ["Nb", "4b", 0.0177, 0.2813, 0.242], ["Nb", "4b", 0.2423, 0.2818, 0.0094], ["Nb", "4b", 0.2462, 0.2176, 0.5168], ["O", "4b", 0.0832, 0.3605, 0.8953], ["O", "4b", 0.0939, 0.1328, 0.3906], ["O", "4b", 0.1293, 0.1674, 0.1271], ["O", "4b", 0.1318, 0.3238, 0.6287], ["O", "4b", 0.1674, 0.1312, 0.8655], ["O", "4b", 0.1723, 0.3654, 0.3645], ["O", "4b", 0.3665, 0.366, 0.1659], ["O", "4b", 0.3688, 0.1319, 0.669], ["O", "4b", 0.3806, 0.3325, 0.8806], ["O", "4b", 0.385, 0.1562, 0.3796], ["O", "4b", 0.393, 0.1322, 0.0909], ["O", "4b", 0.3986, 0.3598, 0.58]], "relaxed_in": "r²SCAN", "starting_structure": "a calculated one from the Materials Project"}, "values": {"plasma_frequency_eV": 1.65, "rms_fermi_velocity_1e5_m_per_s": 2.38, "resistivity_times_mean_free_path_1e-16_ohm_m2": 47.9, "lowest_plasma_frequency_eV": 1.13, "highest_plasma_frequency_eV": 1.91, "resistivity_times_mean_free_path_along_best_axis_1e-16_ohm_m2": 36.8, "resistivity_times_mean_free_path_along_worst_axis_1e-16_ohm_m2": 85.4}, "ground_state": {"method": "r²SCAN", "program": "dft", "energy_above_hull_meV_per_atom": 0, "magnetic_order": "none"}, "notes_on_the_results": {"notes": ["The plasma frequency is 1.91 eV at 32° from c, 1.79 at 32° from the normal to the bc plane and 1.13 along b, with a root mean square of 1.65.", "The resistivity times λ is 36.8 × 10⁻¹⁶ Ω m² at 42° from c, 42.0 at 42° from the normal to the bc plane and 85.4 along b, with a harmonic mean of 47.9."]}, "run_times": {"this_property": ["r²SCAN single point with band energies, 7 runs (39 atoms, 96 k-points): from 71 s (bands at 57 k-points) to 6.6 min (bands at 951 k-points) on 16 vCPUs (AMD EPYC), summing to 20 min.", "BoltzTraP2, band interpolation and Boltzmann transport, 4 runs (39 atoms, 7 bands): from 2 s (57 irreducible k-points) to 6 s (951 irreducible k-points) on 4 vCPUs (AMD EPYC), summing to 12 s.", "Together these used 5.3 vCPU-hours."]}}